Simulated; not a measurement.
{"formula": "Ca4Ag2Zn", "space_group": "R-3m", "property": "optical response and colour of a metal", "method": {"name": "r²SCAN", "program": "dft", "known_error": "In our tests on 21 metals, its reflectance near 633 nm missed the measured one by 4 percentage points in the median, but by 19 to 28 in copper, TiN and AuAl₂, and in an earlier test by 38 in VN."}, "notes": ["The spectrum is that of independent particles, without local fields or spin–orbit coupling. The free electrons' damping isn't calculated, but taken as 0.1 eV. The transitions between bands are smeared by 0.1 eV, and their lifetimes, which would smooth peaks and dips, are left out.", "A reflectance is a flat surface's at normal incidence, and the colour is that of its mirror reflection in daylight. They and ε are means over polarisations. The film is free-standing and has that mean ε, and the sunlight is AM1.5G. The sphere is far smaller than the wavelength, and a value for a range is a mean over photon energy.", "r²SCAN puts the filled d bands of Ag too high, so any transitions from them begin too low, in a true metal by some tenths of an eV.", "The lowest plasmon is taken as the first energy at which ε₁ rises through zero with an ε₂ under 2, or under 5 if that zero is sharp. The strongest peak of energy loss can lie far higher. Over 8 eV ε₁ often grazes zero, so the plasmon can be many eV wide, and another zero could have counted. Its energy hasn't been tested against measurement."], "structure": {"cell": {"a": 5.213, "c": 25.081}, "sites": [["Ca", "6c", 0, 0, 0.1248], ["Ca", "6c", 0, 0, 0.3753], ["Ag", "6c", 0, 0, 0.2521], ["Zn", "3a", 0, 0, 0]], "relaxed_in": "r²SCAN", "starting_structure": "a calculated one from the Alexandria database"}, "values": {"unscreened_plasma_energy_of_free_electrons_eV": 3.49, "least_unscreened_plasma_energy_over_polarisations_eV": 3.43, "polarisation_of_plasmon_and_onset": "none, as they are those of the mean ε", "lowest_plasmon_eV": 10.22, "interband_onset_eV": null, "reflectance_percent": {"450 nm": 43, "550 nm": 63, "633 nm": 77, "650 nm": 77}, "permittivity_at_633_nm": {"ε1": -9.2, "ε2": 4.6}, "interband_ε2": {"0.5 eV": 86, "0.75 eV": 68, "1 eV": 35, "1.25 eV": 18, "1.5 eV": 10, "2 eV": 4.1, "3 eV": 4.5, "5 eV": 2.7}, "plasmonic_quality_−ε1/ε2_at_633_nm": 2.0, "colour_CIELAB": {"L*": 84, "a*": 6, "b*": 19, "C*": 20}, "sunlight_absorbed_by_an_opaque_piece_percent": 30, "daylight_through_a_10_nm_film_percent": 61, "width_of_hyperbolic_range_eV": 0.0, "absorption_of_a_small_sphere_in_water_um2_per_um3": {"400 to 700 nm": 49, "700 to 1350 nm": 4.2}, "mean_interband_ε2_from_800_to_2500_nm": 40}, "ground_state": {"method": "r²SCAN", "program": "dft", "energy_above_hull_meV_per_atom": 69, "magnetic_order": "none"}, "notes_on_the_results": {"notes": ["The free electrons' plasma energy is 3.49 eV (3.4 across c and 3.6 along c). The mean ε₁ first rises through zero at 3.71 eV, but with an ε₂ of 3.0 that is too damped to count as a plasmon. With such a loss a zero counts only if its width is under a fifth of its energy, and this one's width is 1.17 eV. The lowest zero that is sharp, or has little loss, is the plasmon at 10.22 eV. By axis, the lowest plasmons are: none under 8 eV (a zero at 3.73 eV is too damped) across c and 7.71 eV (a zero at 3.68 eV is too damped) along c.", "Up to 8 eV, the mean ε₂ of the transitions between bands has local peaks of 5.1 at 2.8 eV, 5.3 at 4.2 eV and 3.4 at 5.8 eV. It is already over 1 at 0.3 eV, the lowest energy that is looked at, so no onset is given. A clear window, in which it stays under 1 just above the plasmon, is looked for only where the plasmon lies under 5 eV.", "At 633 nm, depending on the polarisation, it reflects 75% across c and 80% along c, a contrast of 4 points by the unrounded values.", "Between 0.5 and 5 eV, a small sphere of it in water absorbs with its most prominent peak at 4.68 eV, where its cross-section for each volume is 117 μm² per μm³ and ε is −1.8 + 3.2i for the polarisation that absorbs most. The sphere's plasmon needs ε₁ near −3.5 and a small ε₂.", "From 5.32 eV to 5.51 eV, ε₁ is negative for one polarisation and positive for another, and that is the widest of several such stretches. But to count as hyperbolic it has to be larger in size than ε₂ in both, and no such range is 0.05 eV wide. Within that stretch it comes nearest at 5.36 eV, where ε is −0.21 + 2.7i across c and 0.19 + 2.5i along c."]}, "run_times": {"this_property": ["r²SCAN single point with independent-particle optics (7 atoms, 338 k-points, 169-point k-mesh for the optics, 120 bands, k·p interpolation between the k-points): 73 s on 4 vCPUs (AMD EPYC)."]}}